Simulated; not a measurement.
{"material": "NbH₂ on Si(111)", "family": "metallic compounds on silicon and germanium", "design": {"semiconductor": "Si", "face": "(111)", "contact": "NbH2"}, "name": "NbH₂ on Si(111)", "semiconductor": "Si", "semiconductor_face": "(111)", "contact": "NbH2", "contact_structure": "relaxed from COD 9009022", "contact_space_group": "Fm-3m", "spin": "none, so any magnetic order is left out", "terminating_element": null, "segregated_element": null, "method": "Periodic cells of alternating semiconductor and contact, each with two interfaces and its own orientation of the contact, which takes the strain. The learned potential PET-MAD chose each cell's endings and arrangement. Our DFT code then relaxed all but the semiconductor's middle in r²SCAN (PAW, 480 eV). A barrier joins r²SCAN's Fermi level to the bulk's HSE06 band edges through the electrostatic potential in that middle, with spin–orbit coupling in the valence edge. It and the interface energy are means of the cell's two interfaces. The interface energy is against the bulk semiconductor and the strained contact, whose strain energy is the learned potential's, at the chemical potentials given, which are in the middle of any range that is left free, and against the pure element for any added atoms. That with no reservoir has each cell at the potentials that favour it least, of those that the two crystals allow. A relaxation has settled once its forces are under 0.12 eV/Å and the next step promises under 0.03 eV, or once they are under 0.35 eV/Å and two steps have gained under 0.03 eV.", "check_against_measurements": {"summary": "This method failed its comparison with measurements on such contacts. Against published barriers of 12 compound contacts on Si and Ge, half of them sputtered nitrides and most with one reading, it was 0.30 eV off (root mean square). The difference between two contacts was 0.36 eV off, which is worse than the 0.26 eV of predicting none, and had the right sign in only 7 of 18 pairs that differ by 0.2 eV or more. Three of the nitrides, including the worst miss, had an amorphous layer at the interface, which the calculation lacks, but it fails without them too. SiGe and interface energies are unchecked. So these values are this method's, and aren't known to be a real contact's.", "properties": {}}, "notes": ["every interface is clean and at 0 K; the search lets the outer 3 to 4 Å of each crystal mix, which for a reactive metal can take up most or all of the contact, as that may be only 11 Å thick", "the search is short and can miss the lowest arrangement, and the barriers have no image lowering or band bending", "the k-mesh is shifted to leave out the zone's centre, so states at a band's very edge aren't sampled; a negative barrier means that the Fermi level lies in the band, and its size is rough", "VASP supplied the band edges' small steps from the k-mesh to the true extrema, and the spin–orbit shift"], "electron_barrier_eV": 0.31, "hole_barrier_eV": 0.81, "hse06_band_gap_eV": 1.12, "interface_energy_J_per_m2": 0.87, "interface_energy_with_no_reservoir_J_per_m2": 1.31, "values_are": "means over the cells", "cells_without_a_result": 0, "barrier_standard_error_eV": 0.07, "barrier_standard_error_is": "from these cells' scatter", "chemical_potentials_against_the_elements_eV": {"Si": 0.0, "Nb": -0.41, "H": -0.2}, "cells": [{"contact_face": "(100)", "contact_strains_percent": [3.6, -0.3], "area_angstrom2": 64.1, "formula": "H72Nb45Si80", "electron_barrier_eV": 0.37, "hole_barrier_eV": 0.75, "interface_energy_J_per_m2": 0.87, "rough_electron_barriers_at_the_semiconductors_upper_and_lower_faces_from_the_field_in_its_middle_eV": [0.49, 0.26], "depth_of_the_deepest_atom_whose_bonding_differs_from_the_bulks_angstrom": 4.0, "k_mesh": [4, 4, 1], "largest_force_eV_per_angstrom": 0.073, "relaxation_settled": true, "thickest_mixed_layer_angstrom": 0.9, "contact_atoms": 117, "contact_atoms_over_3.6_angstrom_from_the_semiconductors": 76, "structure_from_the_learned_potential": {"lattice_angstrom": [[0.0, 6.662, 0.0], [-9.616, -3.331, 0.0], [3.982, 4.22, 40.526]], "species": ["H", "H", "H", "H", "H", "H", "Nb", "Nb", "Nb", "Nb", "Nb", "Nb", "H", "H", "H", "H", "H", "H", "H", "H", "H", "H", "H", "H", "Nb", "Nb", "Nb", "Nb", "Nb", "Nb", "Si", "Si", "Si", "Si", "Nb", "Si", "Nb", "Si", "Si", "Si", "Si", "Si", "Si", "Si", "Si", "Si", "Si", "Si", "Si", "Si", "Si", "Si", "Si", "Si", "Si", "Si", "Si", "Si", "Si", "Si", "Si", "Si", "Si", "Si", "Si", "Si", "Si", "Si", "Si", "Si", "Si", "Si", "Si", "Si", "Si", "Si", "Si", "Si", "Si", "Si", "Si", "Si", "Si", "Si", "Si", "Si", "Si", "Si", "Si", "Si", "Si", "Si", "Si", "Si", "Si", "Si", "Si", "Si", "Si", "Si", "Si", "Si", "Si", "Si", "Si", "Si", "Si", "Nb", "Si", "Si", "Si", "Si", "Si", "H", "Nb", "Nb", "Nb", "Nb", "Nb", "Nb", "H", "H", "H", "H", "H", "H", "H", "H", "H", "H", "H", "Nb", "Nb", "Nb", "Nb", "Nb", "Nb", "H", "H", "H", "H", "H", "H", "H", "H", "H", "H", "H", "H", "Nb", "Nb", "Nb", "Nb", "Nb", "Nb", "H", "H", "H", "H", "H", "H", "H", "H", "H", "H", "H", "H", "Nb", "Nb", "Nb", "Nb", "Nb", "Nb", "H", "H", "H", "H", "H", "H", "H", "H", "H", "H", "H", "H", "Nb", "Nb", "Nb", "Nb", "Nb", "Nb", "H", "H", "H", "H", "H", "H"], "cartesian_positions_angstrom": [[-5.903, 1.779, -15.548], [-9.138, 1.723, -15.544], [-5.94, -1.507, -15.517], [-9.118, -1.572, -15.51], [-2.714, 5.128, -15.482], [-2.706, 1.807, -15.478], [-5.914, 3.432, -14.521], [-9.143, 3.366, -14.498], [-9.142, 0.104, -14.431], [-2.699, 0.139, -14.409], [-5.951, 0.183, -14.414], [-2.68, 3.475, -14.388], [-6.096, -1.558, -13.517], [-9.123, -1.602, -13.468], [-7.521, 3.406, -13.421], [-4.336, 3.497, -13.349], [-4.316, 0.336, -13.322], [-2.615, 1.799, -13.306], [-5.834, 1.857, -13.311], [-2.666, 5.135, -13.286], [-9.203, 1.737, -13.31], [-7.567, 0.107, -13.262], [-1.099, -0.039, -13.26], [-1.073, 3.401, -13.199], [-4.497, -1.409, -12.417], [-7.601, -1.674, -12.247], [-7.526, 1.85, -12.196], [-0.943, 1.617, -12.135], [-4.197, 1.978, -12.085], [-1.136, 4.994, -11.947], [-2.945, 0.09, -10.828], [-5.969, 3.5, -10.743], [-8.738, 0.072, -10.716], [-9.16, 3.341, -10.68], [-5.914, 0.157, -10.591], [-1.984, 2.977, -10.431], [-3.771, 4.515, -9.877], [-3.806, 0.053, -8.363], [-7.786, 0.004, -8.353], [-5.803, 3.388, -8.305], [-9.54, 3.353, -8.31], [-1.912, 3.333, -8.108], [-5.794, 1.136, -7.566], [-1.88, 1.084, -7.464], [-7.691, -2.168, -7.454], [-9.597, 1.174, -7.447], [-3.87, 4.483, -7.389], [-7.693, -2.221, -5.104], [-3.846, 4.442, -5.104], [-5.77, 1.11, -5.104], [0.0, 4.442, -5.104], [-1.923, 1.11, -5.104], [-5.77, -1.11, -4.318], [-1.923, 5.552, -4.318], [-3.846, 2.221, -4.318], [-7.693, 2.221, -4.318], [0.0, 2.221, -4.318], [-5.77, -1.11, -1.963], [-1.923, 5.552, -1.963], [-3.846, 2.221, -1.963], [-7.693, 2.221, -1.963], [0.0, 2.221, -1.963], [-3.846, 0.0, -1.178], [0.0, 6.662, -1.178], [-1.923, 3.331, -1.178], [-5.77, 3.331, -1.178], [-7.693, 0.0, -1.178], [-3.846, 0.0, 1.178], [0.0, 6.662, 1.178], [-1.923, 3.331, 1.178], [-5.77, 3.331, 1.178], [-7.693, 0.0, 1.178], [-1.923, 1.11, 1.963], [-7.693, -2.221, 1.963], [0.0, 4.442, 1.963], [-3.846, 4.442, 1.963], [-5.77, 1.11, 1.963], [-1.923, 1.11, 4.318], [-7.693, -2.221, 4.318], [0.0, 4.442, 4.318], [-3.846, 4.442, 4.318], [-5.77, 1.11, 4.318], [0.0, 2.221, 5.104], [-5.77, -1.11, 5.104], [-7.693, 2.221, 5.104], [-1.923, 5.552, 5.104], [-3.846, 2.221, 5.104], [-1.929, 5.536, 7.448], [-5.788, -1.118, 7.455], [-7.686, 2.21, 7.455], [-3.85, 2.24, 7.478], [-0.01, 2.238, 7.478], [-3.852, -0.003, 8.172], [-0.006, 6.658, 8.174], [-5.784, 3.331, 8.276], [-7.693, -0.002, 8.278], [-1.93, 3.343, 8.33], [-3.846, -0.028, 10.493], [-0.028, 6.632, 10.495], [-7.67, -0.04, 10.652], [-5.82, 3.292, 10.65], [-1.938, 3.294, 10.754], [-1.937, 1.002, 11.362], [-5.694, 1.058, 11.395], [-7.797, -2.274, 11.397], [-3.925, 4.48, 11.415], [-9.566, 1.148, 11.42], [-1.932, 4.647, 13.578], [-5.153, 0.957, 13.7], [-8.333, -2.374, 13.703], [-1.932, 0.698, 13.714], [-4.783, 4.468, 13.728], [-8.699, 1.143, 13.73], [-1.937, 2.73, 13.867], [-6.813, -0.629, 14.932], [-6.672, 2.7, 14.937], [-3.538, 2.583, 15.041], [-0.333, 2.586, 15.041], [-3.571, -0.566, 15.356], [-0.302, 6.096, 15.36], [-6.712, -2.303, 16.107], [-6.776, 1.025, 16.109], [-3.564, 4.273, 16.185], [-0.314, 4.274, 16.187], [-8.348, -0.668, 16.217], [-5.138, 2.66, 16.218], [-1.939, 2.625, 16.267], [-5.323, -0.672, 16.277], [-8.168, 2.661, 16.278], [-0.331, 1.104, 16.343], [-3.546, 1.102, 16.344], [-1.938, 4.362, 17.242], [-8.34, 0.989, 17.325], [-5.151, 4.318, 17.325], [-8.287, -2.323, 17.35], [-5.204, 1.005, 17.354], [-1.937, 0.981, 17.41], [-1.938, 2.701, 18.393], [-1.939, 5.96, 18.4], [-8.33, 2.655, 18.404], [-5.163, -0.681, 18.406], [-8.358, -0.665, 18.409], [-5.135, 2.664, 18.409], [-6.715, 4.326, 18.494], [-0.286, 1.0, 18.477], [-3.588, 0.992, 18.478], [-6.777, 0.994, 18.494], [-0.344, 4.324, 18.44], [-3.532, 4.318, 18.441], [-0.341, 2.67, 19.51], [-3.539, 2.661, 19.51], [-6.738, 2.658, 19.522], [-0.331, 5.988, 19.496], [-3.546, -0.682, 19.498], [-6.758, -0.672, 19.524], [-0.332, 0.994, 20.582], [-3.538, 0.985, 20.586], [-6.748, 0.991, 20.603], [-0.34, 4.331, 20.585], [-3.534, 4.322, 20.585], [-6.744, 4.32, 20.599], [-8.364, -0.666, 20.653], [-1.94, 2.67, 20.649], [-5.132, 2.648, 20.652], [-8.348, 2.664, 20.643], [-1.938, 5.995, 20.633], [-5.144, -0.681, 20.643], [-1.936, 4.338, 21.707], [-5.141, 4.317, 21.706], [-8.355, -2.331, 21.706], [-1.933, 1.001, 21.704], [-5.138, 0.982, 21.71], [-8.357, 1.0, 21.709], [-1.927, 2.669, 22.778], [-5.151, 2.648, 22.776], [-8.335, 2.666, 22.778], [-1.919, 6.001, 22.778], [-5.152, -0.685, 22.778], [-8.366, -0.667, 22.78], [-0.341, 4.348, 22.842], [-3.537, 4.323, 22.828], [-6.747, 4.308, 22.833], [-0.333, 1.027, 22.843], [-3.533, 0.994, 22.825], [-6.75, 0.987, 22.832], [-3.54, -0.675, 23.892], [-6.766, -0.686, 23.898], [-0.336, 2.698, 23.93], [-3.543, 2.663, 23.892], [-6.744, 2.649, 23.918], [-0.314, 6.016, 23.91], [-3.561, 4.312, 24.955], [-6.752, 4.315, 24.961], [-0.274, 1.021, 24.957], [-3.554, 1.002, 24.918], [-6.769, 0.973, 24.943], [-0.335, 4.368, 24.986]]}, "structure_relaxed_in_r2scan": {"lattice_angstrom": [[0.0, 6.662, 0.0], [-9.616, -3.331, 0.0], [3.952, 4.284, 40.66]], "species": ["H", "H", "H", "H", "H", "H", "Nb", "Nb", "Nb", "Nb", "Nb", "Nb", "H", "H", "H", "H", "H", "H", "H", "H", "H", "H", "H", "H", "Nb", "Nb", "Nb", "Nb", "Nb", "Nb", "Si", "Si", "Si", "Si", "Nb", "Si", "Nb", "Si", "Si", "Si", "Si", "Si", "Si", "Si", "Si", "Si", "Si", "Si", "Si", "Si", "Si", "Si", "Si", "Si", "Si", "Si", "Si", "Si", "Si", "Si", "Si", "Si", "Si", "Si", "Si", "Si", "Si", "Si", "Si", "Si", "Si", "Si", "Si", "Si", "Si", "Si", "Si", "Si", "Si", "Si", "Si", "Si", "Si", "Si", "Si", "Si", "Si", "Si", "Si", "Si", "Si", "Si", "Si", "Si", "Si", "Si", "Si", "Si", "Si", "Si", "Si", "Si", "Si", "Si", "Si", "Si", "Si", "Nb", "Si", "Si", "Si", "Si", "Si", "H", "Nb", "Nb", "Nb", "Nb", "Nb", "Nb", "H", "H", "H", "H", "H", "H", "H", "H", "H", "H", "H", "Nb", "Nb", "Nb", "Nb", "Nb", "Nb", "H", "H", "H", "H", "H", "H", "H", "H", "H", "H", "H", "H", "Nb", "Nb", "Nb", "Nb", "Nb", "Nb", "H", "H", "H", "H", "H", "H", "H", "H", "H", "H", "H", "H", "Nb", "Nb", "Nb", "Nb", "Nb", "Nb", "H", "H", "H", "H", "H", "H", "H", "H", "H", "H", "H", "H", "Nb", "Nb", "Nb", "Nb", "Nb", "Nb", "H", "H", "H", "H", "H", "H"], "cartesian_positions_angstrom": [[-5.859, 1.749, -15.504], [-9.095, 1.711, -15.475], [-5.891, -1.555, -15.502], [-9.086, -1.618, -15.475], [-2.67, 5.077, -15.449], [-2.68, 1.759, -15.447], [-5.881, 3.398, -14.46], [-9.091, 3.345, -14.375], [-9.126, 0.069, -14.378], [-2.64, 0.093, -14.37], [-5.899, 0.136, -14.387], [-2.662, 3.423, -14.329], [-6.048, -1.585, -13.431], [-9.081, -1.618, -13.366], [-7.469, 3.408, -13.291], [-4.303, 3.526, -13.272], [-4.26, 0.3, -13.281], [-2.591, 1.758, -13.236], [-5.841, 1.819, -13.288], [-2.677, 5.095, -13.226], [-9.165, 1.695, -13.229], [-7.514, 0.112, -13.252], [-1.085, -0.064, -13.191], [-1.044, 3.37, -13.13], [-4.464, -1.414, -12.304], [-7.534, -1.634, -12.175], [-7.483, 1.81, -12.15], [-0.942, 1.594, -12.106], [-4.207, 1.954, -12.082], [-1.123, 4.98, -11.935], [-2.905, 0.119, -10.772], [-5.968, 3.454, -10.698], [-8.787, 0.064, -10.671], [-9.098, 3.327, -10.662], [-5.918, 0.165, -10.456], [-2.005, 2.937, -10.405], [-3.761, 4.52, -9.875], [-3.804, 0.068, -8.39], [-7.803, -0.007, -8.383], [-5.794, 3.389, -8.295], [-9.536, 3.346, -8.329], [-1.906, 3.328, -8.087], [-5.793, 1.145, -7.571], [-1.88, 1.082, -7.466], [-7.686, -2.177, -7.451], [-9.592, 1.169, -7.447], [-3.836, 4.473, -7.373], [-7.693, -2.221, -5.104], [-3.846, 4.442, -5.104], [-5.77, 1.11, -5.104], [0.0, 4.442, -5.104], [-1.923, 1.11, -5.104], [-5.77, -1.11, -4.318], [-1.923, 5.552, -4.318], [-3.846, 2.221, -4.318], [-7.693, 2.221, -4.318], [0.0, 2.221, -4.318], [-5.77, -1.11, -1.963], [-1.923, 5.552, -1.963], [-3.846, 2.221, -1.963], [-7.693, 2.221, -1.963], [0.0, 2.221, -1.963], [-3.846, 0.0, -1.178], [0.0, 6.662, -1.178], [-1.923, 3.331, -1.178], [-5.77, 3.331, -1.178], [-7.693, 0.0, -1.178], [-3.846, 0.0, 1.178], [0.0, 6.662, 1.178], [-1.923, 3.331, 1.178], [-5.77, 3.331, 1.178], [-7.693, 0.0, 1.178], [-1.923, 1.11, 1.963], [-7.693, -2.221, 1.963], [0.0, 4.442, 1.963], [-3.846, 4.442, 1.963], [-5.77, 1.11, 1.963], [-1.923, 1.11, 4.318], [-7.693, -2.221, 4.318], [0.0, 4.442, 4.318], [-3.846, 4.442, 4.318], [-5.77, 1.11, 4.318], [0.0, 2.221, 5.104], [-5.77, -1.11, 5.104], [-7.693, 2.221, 5.104], [-1.923, 5.552, 5.104], [-3.846, 2.221, 5.104], [-1.927, 5.519, 7.441], [-5.782, -1.145, 7.456], [-7.692, 2.187, 7.456], [-3.848, 2.22, 7.475], [-0.01, 2.223, 7.475], [-3.847, -0.027, 8.174], [-0.009, 6.639, 8.174], [-5.787, 3.298, 8.276], [-7.686, -0.032, 8.276], [-1.93, 3.327, 8.324], [-3.837, -0.057, 10.495], [-0.03, 6.611, 10.495], [-7.66, -0.07, 10.651], [-5.82, 3.259, 10.65], [-1.932, 3.281, 10.742], [-1.936, 0.997, 11.374], [-5.685, 1.02, 11.415], [-7.795, -2.309, 11.41], [-3.93, 4.446, 11.433], [-9.549, 1.119, 11.436], [-1.912, 4.675, 13.512], [-5.081, 1.011, 13.703], [-8.389, -2.321, 13.7], [-1.945, 0.735, 13.716], [-4.807, 4.494, 13.693], [-8.652, 1.17, 13.691], [-1.931, 2.786, 13.82], [-6.758, -0.608, 14.887], [-6.715, 2.721, 14.899], [-3.507, 2.649, 15.015], [-0.354, 2.661, 15.002], [-3.533, -0.583, 15.316], [-0.33, 6.093, 15.299], [-6.714, -2.28, 16.029], [-6.768, 1.044, 16.027], [-3.563, 4.298, 16.186], [-0.297, 4.308, 16.185], [-8.319, -0.622, 16.126], [-5.155, 2.704, 16.133], [-1.927, 2.652, 16.224], [-5.285, -0.647, 16.2], [-8.197, 2.688, 16.202], [-0.319, 1.128, 16.224], [-3.545, 1.118, 16.225], [-1.93, 4.364, 17.216], [-8.29, 1.013, 17.272], [-5.189, 4.342, 17.27], [-8.303, -2.285, 17.266], [-5.175, 1.044, 17.264], [-1.932, 0.984, 17.317], [-1.934, 2.699, 18.358], [-1.93, 5.982, 18.354], [-8.318, 2.692, 18.368], [-5.162, -0.642, 18.364], [-8.353, -0.64, 18.364], [-5.124, 2.69, 18.364], [-6.744, 4.354, 18.441], [-0.29, 1.015, 18.432], [-3.572, 1.018, 18.431], [-6.733, 1.021, 18.444], [-0.313, 4.345, 18.405], [-3.55, 4.344, 18.404], [-0.333, 2.682, 19.523], [-3.528, 2.69, 19.524], [-6.724, 2.694, 19.524], [-0.313, 6.013, 19.513], [-3.547, -0.645, 19.506], [-6.751, -0.645, 19.522], [-0.321, 1.017, 20.614], [-3.538, 1.018, 20.615], [-6.74, 1.022, 20.625], [-0.334, 4.345, 20.606], [-3.528, 4.354, 20.609], [-6.732, 4.351, 20.626], [-8.353, -0.654, 20.675], [-1.93, 2.685, 20.682], [-5.127, 2.683, 20.681], [-8.334, 2.683, 20.673], [-1.933, 6.014, 20.662], [-5.138, -0.642, 20.67], [-1.927, 4.354, 21.772], [-5.129, 4.352, 21.776], [-8.336, -2.315, 21.773], [-1.927, 1.017, 21.772], [-5.138, 1.022, 21.784], [-8.351, 1.013, 21.771], [-1.922, 2.687, 22.87], [-5.149, 2.678, 22.878], [-8.33, 2.683, 22.868], [-1.925, 6.018, 22.872], [-5.137, -0.649, 22.879], [-8.342, -0.653, 22.875], [-0.332, 4.354, 22.935], [-3.525, 4.352, 22.932], [-6.734, 4.336, 22.935], [-0.32, 1.032, 22.932], [-3.531, 1.013, 22.928], [-6.743, 1.011, 22.934], [-3.531, -0.65, 24.046], [-6.74, -0.658, 24.035], [-0.319, 2.699, 24.04], [-3.539, 2.683, 24.021], [-6.747, 2.672, 24.048], [-0.314, 6.02, 24.023], [-3.563, 4.341, 25.127], [-6.76, 4.339, 25.136], [-0.284, 1.031, 25.118], [-3.559, 1.022, 25.102], [-6.728, 0.996, 25.127], [-0.313, 4.381, 25.138]]}}, {"contact_face": "(111)", "contact_strains_percent": [3.6, 3.6], "area_angstrom2": 38.4, "formula": "H40Nb26Si44", "electron_barrier_eV": 0.11, "hole_barrier_eV": 1.0, "interface_energy_J_per_m2": 0.77, "depth_of_the_deepest_atom_whose_bonding_differs_from_the_bulks_angstrom": 4.0, "k_mesh": [6, 6, 1], "largest_force_eV_per_angstrom": 0.082, "relaxation_settled": true, "thickest_mixed_layer_angstrom": 0.5, "contact_atoms": 66, "contact_atoms_over_3.6_angstrom_from_the_semiconductors": 48, "structure_from_the_learned_potential": {"lattice_angstrom": [[0.0, 6.662, 0.0], [-5.77, -3.331, 0.0], [1.547, 3.35, 37.381]], "species": ["H", "H", "H", "H", "Nb", "Nb", "Nb", "Nb", "H", "H", "H", "H", "H", "H", "H", "H", "Nb", "Nb", "Nb", "Nb", "Si", "Si", "Si", "Si", "Nb", "Si", "Si", "Si", "Si", "Si", "Si", "Si", "Si", "Si", "Si", "Si", "Si", "Si", "Si", "Si", "Si", "Si", "Si", "Si", "Si", "Si", "Si", "Si", "Si", "Si", "Si", "Si", "Si", "Si", "Si", "Si", "Si", "Si", "Si", "Si", "Si", "Nb", "Si", "Si", "Si", "Si", "Nb", "Nb", "Nb", "Nb", "H", "H", "H", "H", "H", "H", "H", "H", "Nb", "Nb", "Nb", "Nb", "H", "H", "H", "H", "H", "H", "H", "H", "Nb", "Nb", "Nb", "Nb", "H", "H", "H", "H", "H", "H", "H", "H", "Nb", "Nb", "Nb", "Nb", "H", "H", "H", "H"], "cartesian_positions_angstrom": [[-4.666, -2.024, -15.53], [-4.661, 1.316, -15.525], [-1.773, -0.359, -15.525], [-1.773, 2.979, -15.519], [-5.641, -0.356, -14.997], [-5.641, 2.976, -14.989], [-2.728, 4.634, -15.004], [-2.712, 1.316, -14.992], [-3.694, -0.356, -14.585], [-3.699, 2.971, -14.51], [-0.819, 4.639, -14.393], [-0.808, 1.308, -14.341], [0.13, 2.975, -13.081], [0.154, 6.292, -13.068], [-2.709, 4.625, -13.067], [-2.68, 1.316, -13.037], [-3.69, -0.361, -12.629], [-3.681, 2.974, -12.526], [-0.811, 4.635, -12.335], [-0.762, 1.305, -12.262], [-1.999, -0.218, -10.694], [-5.29, -0.06, -10.602], [-1.901, 2.843, -10.601], [-5.418, 2.754, -10.55], [-3.692, -1.979, -10.167], [-3.881, 0.011, -8.325], [-1.911, 3.342, -8.259], [-5.762, -3.352, -8.253], [-1.945, 1.108, -7.497], [-5.763, 1.104, -7.438], [-3.858, -2.21, -7.447], [-1.923, 1.11, -5.104], [-3.846, -2.221, -5.104], [0.0, 4.442, -5.104], [0.0, 2.221, -4.318], [-1.923, -1.11, -4.318], [-3.846, 2.221, -4.318], [0.0, 2.221, -1.963], [-1.923, -1.11, -1.963], [-3.846, 2.221, -1.963], [-3.846, 0.0, -1.178], [0.0, 6.662, -1.178], [-1.923, 3.331, -1.178], [-3.846, 0.0, 1.178], [0.0, 6.662, 1.178], [-1.923, 3.331, 1.178], [-1.923, 1.11, 1.963], [-3.846, -2.221, 1.963], [0.0, 4.442, 1.963], [-1.923, 1.11, 4.318], [-3.846, -2.221, 4.318], [0.0, 4.442, 4.318], [0.0, 2.221, 5.104], [-1.923, -1.11, 5.104], [-3.846, 2.221, 5.104], [-0.017, 2.219, 7.434], [-1.937, -1.088, 7.449], [-3.875, 2.246, 7.501], [-3.879, -0.013, 8.254], [-1.92, 3.327, 8.254], [-0.027, 0.046, 8.325], [-1.631, 5.506, 10.17], [-4.158, -0.629, 10.548], [-0.754, 1.185, 10.598], [-2.309, 3.032, 10.599], [-5.032, 1.577, 10.698], [-3.084, 1.275, 12.249], [-0.223, 2.98, 12.335], [-3.101, 4.634, 12.52], [-0.225, 6.308, 12.626], [-4.038, 2.937, 13.033], [-1.188, 4.614, 13.064], [-4.073, -0.358, 13.062], [-1.199, 1.336, 13.079], [-3.106, 1.316, 14.331], [-0.227, 2.991, 14.392], [-3.112, 4.65, 14.507], [-0.223, 6.313, 14.584], [-4.056, 2.964, 14.987], [-4.08, -0.331, 14.979], [-1.191, 4.639, 14.997], [-1.198, 1.334, 14.991], [-2.146, 2.984, 15.515], [-5.038, 1.312, 15.522], [-5.031, -2.009, 15.522], [-2.157, -0.345, 15.525], [-4.077, -0.344, 16.941], [-1.188, 1.32, 16.95], [-4.081, 2.994, 16.942], [-1.192, 4.66, 16.947], [-5.041, -2.005, 17.449], [-2.157, -0.342, 17.451], [-5.039, 1.325, 17.454], [-2.156, 2.989, 17.452], [-3.116, 1.32, 17.979], [-0.231, 2.988, 17.978], [-3.118, 4.654, 17.981], [-0.232, 6.321, 17.98], [-5.039, -2.003, 19.398], [-2.158, -0.339, 19.399], [-5.038, 1.328, 19.399], [-2.158, 2.994, 19.398], [-0.233, 6.322, 19.922], [-3.12, 4.659, 19.926], [-0.234, 2.995, 19.92], [-3.12, 1.328, 19.921], [-4.078, -0.341, 20.436], [-1.199, 1.327, 20.43], [-4.074, 2.992, 20.429], [-1.2, 4.654, 20.437]]}, "structure_relaxed_in_r2scan": {"lattice_angstrom": [[0.0, 6.662, 0.0], [-5.77, -3.331, 0.0], [1.499, 3.173, 37.676]], "species": ["H", "H", "H", "H", "Nb", "Nb", "Nb", "Nb", "H", "H", "H", "H", "H", "H", "H", "H", "Nb", "Nb", "Nb", "Nb", "Si", "Si", "Si", "Si", "Nb", "Si", "Si", "Si", "Si", "Si", "Si", "Si", "Si", "Si", "Si", "Si", "Si", "Si", "Si", "Si", "Si", "Si", "Si", "Si", "Si", "Si", "Si", "Si", "Si", "Si", "Si", "Si", "Si", "Si", "Si", "Si", "Si", "Si", "Si", "Si", "Si", "Nb", "Si", "Si", "Si", "Si", "Nb", "Nb", "Nb", "Nb", "H", "H", "H", "H", "H", "H", "H", "H", "Nb", "Nb", "Nb", "Nb", "H", "H", "H", "H", "H", "H", "H", "H", "Nb", "Nb", "Nb", "Nb", "H", "H", "H", "H", "H", "H", "H", "H", "Nb", "Nb", "Nb", "Nb", "H", "H", "H", "H"], "cartesian_positions_angstrom": [[-4.724, -1.956, -15.611], [-4.712, 1.387, -15.61], [-1.81, -0.291, -15.575], [-1.816, 3.042, -15.578], [-5.681, -0.282, -15.013], [-5.68, 3.056, -15.016], [-2.791, 4.704, -15.021], [-2.761, 1.369, -15.014], [-3.752, -0.289, -14.577], [-3.752, 3.022, -14.494], [-0.887, 4.7, -14.353], [-0.882, 1.371, -14.344], [0.008, 2.997, -13.088], [0.032, 6.299, -13.09], [-2.79, 4.592, -13.097], [-2.799, 1.288, -13.057], [-3.807, -0.401, -12.641], [-3.8, 2.949, -12.546], [-0.95, 4.638, -12.304], [-0.908, 1.298, -12.285], [-2.159, -0.179, -10.67], [-5.446, -0.116, -10.618], [-2.018, 2.859, -10.622], [-5.587, 2.812, -10.585], [-3.829, -1.985, -10.173], [-3.831, -0.016, -8.351], [-1.912, 3.314, -8.282], [-5.749, -3.354, -8.264], [-1.928, 1.083, -7.477], [-5.727, 1.082, -7.467], [-3.823, -2.216, -7.434], [-1.923, 1.11, -5.104], [-3.846, -2.221, -5.104], [0.0, 4.442, -5.104], [0.0, 2.221, -4.318], [-1.923, -1.11, -4.318], [-3.846, 2.221, -4.318], [0.0, 2.221, -1.963], [-1.923, -1.11, -1.963], [-3.846, 2.221, -1.963], [-3.846, 0.0, -1.178], [0.0, 6.662, -1.178], [-1.923, 3.331, -1.178], [-3.846, 0.0, 1.178], [0.0, 6.662, 1.178], [-1.923, 3.331, 1.178], [-1.923, 1.11, 1.963], [-3.846, -2.221, 1.963], [0.0, 4.442, 1.963], [-1.923, 1.11, 4.318], [-3.846, -2.221, 4.318], [0.0, 4.442, 4.318], [0.0, 2.221, 5.104], [-1.923, -1.11, 5.104], [-3.846, 2.221, 5.104], [0.005, 2.185, 7.46], [-1.893, -1.105, 7.443], [-3.854, 2.236, 7.482], [-3.838, -0.024, 8.266], [-1.905, 3.314, 8.293], [0.01, 0.001, 8.351], [-1.655, 5.644, 10.188], [-4.153, -0.416, 10.592], [-0.862, 1.321, 10.629], [-2.34, 3.175, 10.633], [-5.036, 1.766, 10.675], [-3.117, 1.433, 12.288], [-0.265, 3.126, 12.31], [-3.14, 4.764, 12.554], [-0.271, 6.432, 12.65], [-4.072, 3.058, 13.062], [-1.21, 4.709, 13.083], [-4.128, -0.229, 13.091], [-1.222, 1.483, 13.096], [-3.154, 1.39, 14.343], [-0.268, 3.055, 14.349], [-3.15, 4.702, 14.499], [-0.255, 6.382, 14.578], [-4.094, 3.025, 15.025], [-4.116, -0.298, 15.013], [-1.23, 4.706, 15.005], [-1.235, 1.386, 15.022], [-2.182, 3.033, 15.57], [-5.062, 1.358, 15.572], [-5.071, -1.956, 15.607], [-2.197, -0.283, 15.611], [-4.114, -0.328, 16.982], [-1.227, 1.33, 16.989], [-4.123, 3.018, 16.976], [-1.233, 4.681, 16.971], [-5.07, -1.991, 17.547], [-2.202, -0.328, 17.552], [-5.075, 1.357, 17.522], [-2.203, 3.009, 17.534], [-3.162, 1.332, 18.144], [-0.278, 2.999, 18.155], [-3.161, 4.665, 18.141], [-0.281, 6.332, 18.158], [-5.116, -2.06, 19.53], [-2.232, -0.392, 19.529], [-5.117, 1.275, 19.51], [-2.231, 2.935, 19.512], [-0.318, 6.252, 20.14], [-3.195, 4.596, 20.118], [-0.318, 2.921, 20.146], [-3.206, 1.258, 20.126], [-4.153, -0.406, 20.688], [-1.284, 1.262, 20.691], [-4.149, 2.926, 20.689], [-1.281, 4.591, 20.7]]}}, {"contact_face": "(111)", "contact_strains_percent": [-0.5, -0.5], "area_angstrom2": 115.3, "formula": "H130Nb82Si138", "electron_barrier_eV": 0.3, "hole_barrier_eV": 0.82, "interface_energy_J_per_m2": 0.93, "depth_of_the_deepest_atom_whose_bonding_differs_from_the_bulks_angstrom": 4.0, "k_mesh": [4, 4, 1], "largest_force_eV_per_angstrom": 0.109, "relaxation_settled": true, "thickest_mixed_layer_angstrom": 1.0, "contact_atoms": 212, "contact_atoms_over_3.6_angstrom_from_the_semiconductors": 156, "structure_from_the_learned_potential": {"lattice_angstrom": [[11.539, 0.0, 0.0], [-5.77, 9.993, 0.0], [-2.966, -4.352, 38.391]], "species": ["H", "H", "H", "H", "H", "H", "H", "H", "H", "H", "H", "H", "H", "Nb", "Nb", "Nb", "Nb", "Nb", "Nb", "Nb", "Nb", "Nb", "Nb", "Nb", "Nb", "Nb", "H", "H", "H", "H", "H", "H", "H", "H", "H", "H", "H", "H", "H", "H", "H", "H", "H", "H", "H", "H", "H", "H", "H", "H", "H", "H", "Nb", "Nb", "Nb", "Nb", "Nb", "Nb", "Nb", "Nb", "Nb", "Nb", "Nb", "Nb", "Nb", "Si", "Si", "Si", "Si", "Si", "Si", "Si", "Si", "Si", "Si", "Si", "Si", "Si", "Si", "Si", "Nb", "Nb", "Si", "Si", "Si", "Si", "Si", "Si", "Si", "Si", "Si", "Si", "Si", "Si", "Si", "Si", "Si", "Si", "Si", "Si", "Si", "Si", "Si", "Si", "Si", "Si", "Si", "Si", "Si", "Si", "Si", "Si", "Si", "Si", "Si", "Si", "Si", "Si", "Si", "Si", "Si", "Si", "Si", "Si", "Si", "Si", "Si", "Si", "Si", "Si", "Si", "Si", "Si", "Si", "Si", "Si", "Si", "Si", "Si", "Si", "Si", "Si", "Si", "Si", "Si", "Si", "Si", "Si", "Si", "Si", "Si", "Si", "Si", "Si", "Si", "Si", "Si", "Si", "Si", "Si", "Si", "Si", "Si", "Si", "Si", "Si", "Si", "Si", "Si", "Si", "Si", "Si", "Si", "Si", "Si", "Si", "Si", "Si", "Si", "Si", "Si", "Si", "Si", "Si", "Si", "Si", "Si", "Si", "Si", "Si", "Nb", "Nb", "Si", "Si", "Si", "Si", "Si", "Si", "Si", "Si", "Si", "Si", "Si", "Si", "Si", "Si", "Si", "Nb", "Nb", "Nb", "Nb", "Nb", "Nb", "Nb", "Nb", "Nb", "Nb", "Nb", "Nb", "Nb", "H", "H", "H", "H", "H", "H", "H", "H", "H", "H", "H", "H", "H", "H", "H", "H", "H", "H", "H", "H", "H", "H", "H", "H", "H", "H", "Nb", "Nb", "Nb", "Nb", "Nb", "Nb", "Nb", "Nb", "Nb", "Nb", "Nb", "Nb", "Nb", "H", "H", "H", "H", "H", "H", "H", "H", "H", "H", "H", "H", "H", "H", "H", "H", "H", "H", "H", "H", "H", "H", "H", "H", "H", "H", "Nb", "Nb", "Nb", "Nb", "Nb", "Nb", "Nb", "Nb", "Nb", "Nb", "Nb", "Nb", "Nb", "H", "H", "H", "H", "H", "H", "H", "H", "H", "H", "H", "H", "H", "H", "H", "H", "H", "H", "H", "H", "H", "H", "H", "H", "H", "H", "Nb", "Nb", "Nb", "Nb", "Nb", "Nb", "Nb", "Nb", "Nb", "Nb", "Nb", "Nb", "Nb", "H", "H", "H", "H", "H", "H", "H", "H", "H", "H", "H", "H", "H"], "cartesian_positions_angstrom": [[0.196, 3.326, -16.03], [8.6, 2.623, -15.992], [1.058, 6.484, -15.988], [-2.032, 5.662, -16.021], [-1.131, 8.742, -15.95], [6.364, 4.867, -15.931], [10.836, 0.21, -15.947], [3.259, 4.178, -15.92], [5.53, 1.833, -15.904], [2.409, 0.965, -15.937], [2.013, 9.54, -15.906], [-4.25, 7.829, -15.933], [4.184, 7.213, -15.874], [-0.262, 5.144, -15.401], [-1.174, 2.04, -15.383], [8.171, 4.418, -15.335], [1.989, 2.805, -15.336], [7.324, 1.339, -15.267], [0.654, 8.288, -15.273], [5.006, 3.615, -15.263], [-2.449, 7.425, -15.304], [2.803, 5.976, -15.263], [-4.702, 9.617, -15.307], [4.202, 0.54, -15.24], [5.924, 6.62, -15.2], [3.742, 8.989, -15.161], [0.636, 1.476, -14.928], [1.502, 4.616, -14.774], [6.823, 3.141, -14.73], [-1.59, 3.856, -14.774], [-0.65, 6.944, -14.712], [5.998, 0.089, -14.571], [-2.894, 9.21, -14.659], [4.539, 5.392, -14.568], [7.74, 6.177, -14.579], [9.071, 0.8, -14.544], [2.379, 7.748, -14.503], [5.485, 8.389, -14.502], [3.726, 2.314, -14.535], [-0.324, 5.144, -13.466], [10.352, 1.999, -13.446], [0.61, 8.423, -13.355], [7.43, 1.452, -13.344], [8.197, 4.487, -13.376], [4.989, 3.607, -13.334], [2.008, 2.741, -13.374], [-2.39, 7.434, -13.348], [2.709, 6.007, -13.299], [4.272, 0.538, -13.305], [5.904, 6.492, -13.276], [-4.716, 9.46, -13.333], [3.689, 8.986, -13.181], [0.601, 1.374, -12.993], [1.434, 4.562, -12.779], [6.821, 3.241, -12.748], [-0.589, 6.957, -12.704], [-1.59, 3.788, -12.746], [-2.863, 9.21, -12.65], [6.062, 0.246, -12.513], [4.402, 5.343, -12.54], [7.786, 6.242, -12.532], [5.424, 8.256, -12.43], [9.15, 0.839, -12.418], [2.26, 7.772, -12.414], [3.733, 2.268, -12.404], [0.338, 3.061, -11.063], [-1.66, 5.468, -10.958], [1.236, 6.1, -10.71], [0.199, 8.413, -10.73], [7.313, 1.84, -10.728], [1.989, 1.115, -10.899], [11.128, 0.24, -10.697], [-4.316, 8.333, -10.707], [6.008, 6.121, -10.68], [5.25, 3.632, -10.67], [2.669, 3.861, -10.616], [4.228, 0.242, -10.614], [3.811, 7.05, -10.536], [2.242, 9.575, -10.481], [9.688, 2.547, -10.479], [7.804, 4.382, -10.041], [-2.066, 7.635, -9.909], [0.095, 6.555, -8.552], [7.522, 6.656, -8.411], [2.036, 3.405, -8.323], [1.934, 1.155, -7.537], [11.512, 0.069, -8.322], [5.716, 3.316, -8.313], [-1.91, 9.989, -8.263], [3.821, 6.752, -8.207], [9.635, 3.302, -8.2], [1.943, 9.926, -8.188], [0.049, 4.433, -7.507], [5.787, 1.09, -7.488], [5.74, 7.85, -7.457], [3.894, 4.523, -7.434], [1.838, 7.722, -7.426], [7.656, 4.44, -7.428], [9.597, 1.092, -7.419], [-1.935, 7.701, -7.413], [7.693, 4.442, -5.104], [5.77, 7.773, -5.104], [9.616, 1.11, -5.104], [0.0, 4.442, -5.104], [-1.923, 7.773, -5.104], [1.923, 1.11, -5.104], [3.846, 4.442, -5.104], [1.923, 7.773, -5.104], [5.77, 1.11, -5.104], [-1.923, 5.552, -4.318], [-3.846, 8.883, -4.318], [0.0, 2.221, -4.318], [1.923, 5.552, -4.318], [0.0, 8.883, -4.318], [3.846, 2.221, -4.318], [5.77, 5.552, -4.318], [3.846, 8.883, -4.318], [7.693, 2.221, -4.318], [-1.923, 5.552, -1.963], [-3.846, 8.883, -1.963], [0.0, 2.221, -1.963], [1.923, 5.552, -1.963], [0.0, 8.883, -1.963], [3.846, 2.221, -1.963], [5.77, 5.552, -1.963], [3.846, 8.883, -1.963], [7.693, 2.221, -1.963], [0.0, 6.662, -1.178], [-1.923, 9.993, -1.178], [1.923, 3.331, -1.178], [3.846, 6.662, -1.178], [1.923, 9.993, -1.178], [5.77, 3.331, -1.178], [-3.846, 6.662, -1.178], [0.0, 0.0, -1.178], [-1.923, 3.331, -1.178], [0.0, 6.662, 1.178], [-1.923, 9.993, 1.178], [1.923, 3.331, 1.178], [3.846, 6.662, 1.178], [1.923, 9.993, 1.178], [5.77, 3.331, 1.178], [-3.846, 6.662, 1.178], [5.77, 9.993, 1.178], [-1.923, 3.331, 1.178], [1.923, 7.773, 1.963], [5.77, 1.11, 1.963], [3.846, 4.442, 1.963], [5.77, 7.773, 1.963], [9.616, 1.11, 1.963], [7.693, 4.442, 1.963], [-1.923, 7.773, 1.963], [1.923, 1.11, 1.963], [0.0, 4.442, 1.963], [1.923, 7.773, 4.318], [5.77, 1.11, 4.318], [3.846, 4.442, 4.318], [5.77, 7.773, 4.318], [9.616, 1.11, 4.318], [7.693, 4.442, 4.318], [-1.923, 7.773, 4.318], [1.923, 1.11, 4.318], [0.0, 4.442, 4.318], [3.846, 8.883, 5.104], [7.693, 2.221, 5.104], [5.77, 5.552, 5.104], [-3.846, 8.883, 5.104], [0.0, 2.221, 5.104], [-1.923, 5.552, 5.104], [0.0, 8.883, 5.104], [3.846, 2.221, 5.104], [1.923, 5.552, 5.104], [7.669, 2.205, 7.404], [1.968, 5.522, 7.428], [3.883, 8.928, 7.458], [-1.91, 5.58, 7.454], [-3.882, 8.886, 7.457], [0.072, 8.848, 7.447], [3.812, 2.208, 7.474], [5.731, 5.569, 7.495], [-0.018, 2.272, 7.526], [0.062, 6.615, 8.244], [9.525, 3.382, 8.246], [5.771, 3.298, 8.234], [3.804, 6.72, 8.259], [7.736, 0.018, 8.296], [-1.835, 9.932, 8.264], [7.692, 6.615, 8.3], [1.917, 3.369, 8.411], [-0.06, 0.083, 8.459], [-3.661, 8.838, 10.032], [3.694, 1.894, 10.171], [8.207, 1.035, 10.498], [1.323, 8.879, 10.519], [9.023, 3.852, 10.526], [6.177, 2.9, 10.524], [0.448, 6.388, 10.562], [3.403, 7.004, 10.568], [-1.014, 9.601, 10.621], [10.53, 0.594, 10.643], [5.09, 5.058, 10.706], [7.125, 6.326, 10.662], [2.469, 4.098, 10.715], [-0.244, 3.189, 10.784], [-1.779, 7.222, 10.785], [5.478, 8.234, 10.799], [1.428, 1.152, 10.872], [3.118, 9.006, 12.291], [6.422, 1.111, 12.301], [-1.07, 5.159, 12.346], [7.299, 4.364, 12.362], [9.584, 2.098, 12.503], [2.096, 5.872, 12.478], [4.352, 3.473, 12.554], [-0.1, 8.118, 12.589], [3.344, 0.351, 12.641], [5.09, 6.634, 12.742], [-5.433, 9.751, 12.712], [1.327, 2.863, 12.723], [-3.34, 7.35, 12.765], [1.771, 7.739, 13.17], [9.091, 3.918, 13.188], [8.239, 0.734, 13.161], [6.147, 2.917, 13.209], [0.68, 4.677, 13.242], [-0.166, 1.604, 13.302], [3.817, 5.233, 13.3], [3.085, 2.158, 13.338], [-0.616, 9.893, 13.311], [-1.516, 6.889, 13.338], [4.742, 8.47, 13.37], [6.881, 6.039, 13.389], [-3.727, 9.134, 13.434], [3.023, 8.958, 14.423], [6.519, 1.211, 14.428], [-1.024, 5.15, 14.473], [7.388, 4.33, 14.478], [9.615, 2.068, 14.52], [2.102, 5.869, 14.526], [4.324, 3.503, 14.58], [-0.098, 8.172, 14.597], [3.409, 0.449, 14.66], [5.17, 6.605, 14.733], [1.201, 2.834, 14.708], [-5.468, 9.746, 14.727], [-3.271, 7.389, 14.763], [8.301, 0.736, 15.104], [9.179, 3.87, 15.138], [1.705, 7.679, 15.143], [6.117, 3.0, 15.162], [0.735, 4.65, 15.21], [-0.563, 9.958, 15.228], [-1.446, 6.912, 15.246], [3.831, 5.291, 15.24], [-0.17, 1.572, 15.254], [2.982, 2.253, 15.279], [4.737, 8.435, 15.277], [6.94, 6.066, 15.316], [-3.704, 9.198, 15.371], [1.236, 9.455, 15.815], [7.901, 2.528, 15.806], [0.355, 6.449, 15.872], [4.778, 1.755, 15.879], [-0.604, 3.377, 15.882], [-2.778, 5.625, 15.897], [10.048, 0.26, 15.867], [3.426, 7.106, 15.872], [2.485, 4.048, 15.913], [-1.889, 8.694, 15.942], [1.6, 1.028, 15.955], [5.611, 4.755, 15.902], [6.502, 7.882, 15.973], [8.328, 0.77, 17.102], [5.204, -0.018, 17.199], [-3.691, 9.213, 17.318], [4.764, 8.435, 17.245], [6.087, 3.047, 17.152], [2.961, 2.287, 17.244], [-0.132, 1.558, 17.222], [3.87, 5.333, 17.214], [0.771, 4.617, 17.193], [-2.33, 3.855, 17.139], [1.671, 7.671, 17.133], [-1.442, 6.927, 17.226], [6.972, 6.125, 17.274], [7.875, 2.562, 17.766], [4.753, 1.778, 17.832], [1.622, 1.028, 17.906], [10.083, 0.256, 17.819], [5.641, 4.821, 17.858], [2.522, 4.08, 17.871], [-0.57, 3.358, 17.843], [3.428, 7.139, 17.82], [0.34, 6.412, 17.832], [-2.772, 5.633, 17.855], [1.232, 9.475, 17.766], [-1.896, 8.712, 17.886], [6.519, 7.918, 17.913], [2.994, 8.946, 18.451], [-0.094, 8.209, 18.484], [-3.224, 7.418, 18.563], [5.187, 6.617, 18.537], [6.553, 1.272, 18.449], [3.415, 0.515, 18.545], [-5.472, 9.726, 18.554], [4.303, 3.558, 18.529], [1.186, 2.826, 18.571], [9.64, 2.058, 18.473], [2.101, 5.881, 18.52], [-0.994, 5.143, 18.538], [7.438, 4.336, 18.508], [7.878, 2.575, 19.751], [4.75, 1.779, 19.803], [1.637, 1.05, 19.87], [10.096, 0.276, 19.788], [5.656, 4.85, 19.829], [2.547, 4.083, 19.844], [-0.543, 3.366, 19.821], [3.44, 7.154, 19.794], [0.34, 6.411, 19.806], [-2.767, 5.651, 19.831], [1.215, 9.483, 19.738], [-1.911, 8.723, 19.85], [6.53, 7.948, 19.873], [7.44, 4.356, 20.483], [4.323, 3.559, 20.496], [1.204, 2.843, 20.551], [9.652, 2.081, 20.443], [5.206, 6.643, 20.504], [2.102, 5.88, 20.49], [-0.988, 5.151, 20.517], [2.991, 8.971, 20.41], [-0.116, 8.213, 20.448], [-3.233, 7.435, 20.532], [6.541, 1.284, 20.415], [3.411, 0.526, 20.509], [-5.463, 9.757, 20.517], [8.326, 0.777, 21.033], [5.205, 0.013, 21.09], [-3.684, 9.237, 21.157], [4.744, 8.448, 21.095], [6.115, 3.064, 21.118], [2.978, 2.306, 21.193], [-0.139, 1.563, 21.156], [3.878, 5.356, 21.123], [0.773, 4.632, 21.223], [-2.323, 3.863, 21.132], [1.669, 7.693, 21.052], [-1.442, 6.948, 21.147], [6.984, 6.137, 21.166]]}, "structure_relaxed_in_r2scan": {"lattice_angstrom": [[11.539, 0.0, 0.0], [-5.77, 9.993, 0.0], [-2.987, -4.392, 38.391]], "species": ["H", "H", "H", "H", "H", "H", "H", "H", "H", "H", "H", "H", "H", "Nb", "Nb", "Nb", "Nb", "Nb", "Nb", "Nb", "Nb", "Nb", "Nb", "Nb", "Nb", "Nb", "H", "H", "H", "H", "H", "H", "H", "H", "H", "H", "H", "H", "H", "H", "H", "H", "H", "H", "H", "H", "H", "H", "H", "H", "H", "H", "Nb", "Nb", "Nb", "Nb", "Nb", "Nb", "Nb", "Nb", "Nb", "Nb", "Nb", "Nb", "Nb", "Si", "Si", "Si", "Si", "Si", "Si", "Si", "Si", "Si", "Si", "Si", "Si", "Si", "Si", "Si", "Nb", "Nb", "Si", "Si", "Si", "Si", "Si", "Si", "Si", "Si", "Si", "Si", "Si", "Si", "Si", "Si", "Si", "Si", "Si", "Si", "Si", "Si", "Si", "Si", "Si", "Si", "Si", "Si", "Si", "Si", "Si", "Si", "Si", "Si", "Si", "Si", "Si", "Si", "Si", "Si", "Si", "Si", "Si", "Si", "Si", "Si", "Si", "Si", "Si", "Si", "Si", "Si", "Si", "Si", "Si", "Si", "Si", "Si", "Si", "Si", "Si", "Si", "Si", "Si", "Si", "Si", "Si", "Si", "Si", "Si", "Si", "Si", "Si", "Si", "Si", "Si", "Si", "Si", "Si", "Si", "Si", "Si", "Si", "Si", "Si", "Si", "Si", "Si", "Si", "Si", "Si", "Si", "Si", "Si", "Si", "Si", "Si", "Si", "Si", "Si", "Si", "Si", "Si", "Si", "Si", "Si", "Si", "Si", "Si", "Si", "Nb", "Nb", "Si", "Si", "Si", "Si", "Si", "Si", "Si", "Si", "Si", "Si", "Si", "Si", "Si", "Si", "Si", "Nb", "Nb", "Nb", "Nb", "Nb", "Nb", "Nb", "Nb", "Nb", "Nb", "Nb", "Nb", "Nb", "H", "H", "H", "H", "H", "H", "H", "H", "H", "H", "H", "H", "H", "H", "H", "H", "H", "H", "H", "H", "H", "H", "H", "H", "H", "H", "Nb", "Nb", "Nb", "Nb", "Nb", "Nb", "Nb", "Nb", "Nb", "Nb", "Nb", "Nb", "Nb", "H", "H", "H", "H", "H", "H", "H", "H", "H", "H", "H", "H", "H", "H", "H", "H", "H", "H", "H", "H", "H", "H", "H", "H", "H", "H", "Nb", "Nb", "Nb", "Nb", "Nb", "Nb", "Nb", "Nb", "Nb", "Nb", "Nb", "Nb", "Nb", "H", "H", "H", "H", "H", "H", "H", "H", "H", "H", "H", "H", "H", "H", "H", "H", "H", "H", "H", "H", "H", "H", "H", "H", "H", "H", "Nb", "Nb", "Nb", "Nb", "Nb", "Nb", "Nb", "Nb", "Nb", "Nb", "Nb", "Nb", "Nb", "H", "H", "H", "H", "H", "H", "H", "H", "H", "H", "H", "H", "H"], "cartesian_positions_angstrom": [[0.179, 3.307, -15.978], [8.604, 2.606, -15.953], [1.037, 6.464, -15.95], [-2.046, 5.657, -15.955], [-1.137, 8.738, -15.935], [6.364, 4.868, -15.925], [10.829, 0.202, -15.932], [3.259, 4.135, -15.925], [5.518, 1.821, -15.917], [2.403, 0.968, -15.932], [1.994, 9.522, -15.903], [-4.266, 7.856, -15.906], [4.163, 7.186, -15.888], [-0.274, 5.127, -15.35], [-1.177, 2.019, -15.322], [8.157, 4.4, -15.291], [1.971, 2.789, -15.283], [7.303, 1.328, -15.268], [0.646, 8.268, -15.253], [5.014, 3.597, -15.252], [-2.465, 7.434, -15.287], [2.789, 5.944, -15.259], [-4.707, 9.643, -15.274], [4.192, 0.537, -15.249], [5.913, 6.627, -15.204], [3.738, 8.961, -15.174], [0.615, 1.472, -14.808], [1.481, 4.597, -14.704], [6.818, 3.131, -14.661], [-1.607, 3.828, -14.691], [-0.676, 6.937, -14.673], [5.996, 0.092, -14.529], [-2.897, 9.211, -14.608], [4.514, 5.381, -14.559], [7.737, 6.184, -14.542], [9.058, 0.771, -14.499], [2.371, 7.739, -14.483], [5.469, 8.366, -14.46], [3.721, 2.298, -14.506], [-0.32, 5.125, -13.434], [10.405, 1.964, -13.384], [0.587, 8.424, -13.328], [7.429, 1.504, -13.332], [8.244, 4.455, -13.337], [4.954, 3.545, -13.317], [1.96, 2.663, -13.339], [-2.378, 7.447, -13.339], [2.607, 5.975, -13.304], [4.278, 0.523, -13.292], [5.917, 6.44, -13.27], [-4.691, 9.406, -13.294], [3.704, 8.953, -13.162], [0.619, 1.28, -12.9], [1.385, 4.479, -12.744], [6.793, 3.291, -12.708], [-0.604, 6.911, -12.711], [-1.538, 3.762, -12.709], [-2.844, 9.206, -12.638], [6.112, 0.294, -12.498], [4.271, 5.275, -12.601], [7.872, 6.221, -12.524], [5.4, 8.148, -12.407], [9.186, 0.8, -12.39], [2.262, 7.75, -12.434], [3.679, 2.23, -12.407], [0.375, 2.95, -10.936], [-1.613, 5.422, -10.901], [1.333, 6.081, -10.714], [0.175, 8.392, -10.788], [7.322, 1.856, -10.697], [1.993, 0.98, -10.765], [11.052, 0.126, -10.698], [-4.322, 8.293, -10.716], [5.994, 5.978, -10.823], [5.215, 3.609, -10.667], [2.663, 3.868, -10.593], [4.296, 0.254, -10.617], [3.83, 7.015, -10.562], [2.224, 9.546, -10.512], [9.656, 2.539, -10.482], [7.779, 4.367, -10.016], [-2.067, 7.62, -9.951], [0.091, 6.59, -8.57], [7.599, 6.657, -8.36], [2.008, 3.385, -8.338], [1.946, 1.143, -7.553], [11.529, 0.057, -8.337], [5.725, 3.312, -8.305], [-1.906, 9.981, -8.288], [3.817, 6.723, -8.221], [9.66, 3.289, -8.212], [1.937, 9.943, -8.212], [0.048, 4.461, -7.514], [5.779, 1.091, -7.475], [5.755, 7.821, -7.476], [3.876, 4.489, -7.434], [1.846, 7.738, -7.434], [7.696, 4.431, -7.414], [9.608, 1.083, -7.422], [-1.926, 7.712, -7.416], [7.693, 4.442, -5.104], [5.77, 7.773, -5.104], [9.616, 1.11, -5.104], [0.0, 4.442, -5.104], [-1.923, 7.773, -5.104], [1.923, 1.11, -5.104], [3.846, 4.442, -5.104], [1.923, 7.773, -5.104], [5.77, 1.11, -5.104], [-1.923, 5.552, -4.318], [-3.846, 8.883, -4.318], [0.0, 2.221, -4.318], [1.923, 5.552, -4.318], [0.0, 8.883, -4.318], [3.846, 2.221, -4.318], [5.77, 5.552, -4.318], [3.846, 8.883, -4.318], [7.693, 2.221, -4.318], [-1.923, 5.552, -1.963], [-3.846, 8.883, -1.963], [0.0, 2.221, -1.963], [1.923, 5.552, -1.963], [0.0, 8.883, -1.963], [3.846, 2.221, -1.963], [5.77, 5.552, -1.963], [3.846, 8.883, -1.963], [7.693, 2.221, -1.963], [0.0, 6.662, -1.178], [-1.923, 9.993, -1.178], [1.923, 3.331, -1.178], [3.846, 6.662, -1.178], [1.923, 9.993, -1.178], [5.77, 3.331, -1.178], [-3.846, 6.662, -1.178], [0.0, 0.0, -1.178], [-1.923, 3.331, -1.178], [0.0, 6.662, 1.178], [-1.923, 9.993, 1.178], [1.923, 3.331, 1.178], [3.846, 6.662, 1.178], [1.923, 9.993, 1.178], [5.77, 3.331, 1.178], [-3.846, 6.662, 1.178], [5.77, 9.993, 1.178], [-1.923, 3.331, 1.178], [1.923, 7.773, 1.963], [5.77, 1.11, 1.963], [3.846, 4.442, 1.963], [5.77, 7.773, 1.963], [9.616, 1.11, 1.963], [7.693, 4.442, 1.963], [-1.923, 7.773, 1.963], [1.923, 1.11, 1.963], [0.0, 4.442, 1.963], [1.923, 7.773, 4.318], [5.77, 1.11, 4.318], [3.846, 4.442, 4.318], [5.77, 7.773, 4.318], [9.616, 1.11, 4.318], [7.693, 4.442, 4.318], [-1.923, 7.773, 4.318], [1.923, 1.11, 4.318], [0.0, 4.442, 4.318], [3.846, 8.883, 5.104], [7.693, 2.221, 5.104], [5.77, 5.552, 5.104], [-3.846, 8.883, 5.104], [0.0, 2.221, 5.104], [-1.923, 5.552, 5.104], [0.0, 8.883, 5.104], [3.846, 2.221, 5.104], [1.923, 5.552, 5.104], [7.681, 2.209, 7.404], [1.992, 5.518, 7.447], [3.876, 8.932, 7.464], [-1.897, 5.566, 7.47], [-3.874, 8.915, 7.439], [0.07, 8.849, 7.445], [3.83, 2.262, 7.468], [5.739, 5.576, 7.5], [-0.016, 2.23, 7.52], [0.075, 6.612, 8.258], [9.548, 3.362, 8.282], [5.808, 3.326, 8.28], [3.823, 6.729, 8.29], [7.716, 0.025, 8.305], [-1.841, 9.952, 8.229], [7.708, 6.637, 8.289], [1.874, 3.363, 8.429], [-0.054, 0.061, 8.472], [-3.674, 8.884, 10.037], [3.783, 1.912, 10.113], [8.164, 1.163, 10.522], [1.323, 8.936, 10.551], [8.848, 3.663, 10.552], [6.265, 2.862, 10.586], [0.361, 6.315, 10.586], [3.38, 7.087, 10.603], [-1.005, 9.588, 10.6], [10.52, 0.721, 10.64], [5.078, 5.048, 10.636], [7.114, 6.328, 10.638], [2.314, 3.979, 10.74], [-0.282, 3.22, 10.737], [-1.826, 7.243, 10.768], [5.467, 8.309, 10.768], [1.46, 1.242, 10.841], [3.146, 9.117, 12.327], [6.346, 1.05, 12.374], [-1.177, 5.133, 12.355], [7.232, 4.432, 12.412], [9.592, 2.132, 12.616], [2.056, 5.869, 12.46], [4.307, 3.493, 12.517], [-0.154, 8.055, 12.624], [3.324, 0.401, 12.603], [5.037, 6.668, 12.689], [-5.435, 9.824, 12.681], [1.234, 2.887, 12.814], [-3.409, 7.43, 12.746], [1.749, 7.756, 13.153], [9.014, 3.928, 13.239], [8.196, 0.794, 13.211], [6.076, 2.939, 13.207], [0.606, 4.702, 13.217], [-0.182, 1.609, 13.349], [3.789, 5.265, 13.258], [3.008, 2.199, 13.325], [-0.675, 9.836, 13.325], [-1.604, 6.877, 13.316], [4.762, 8.504, 13.336], [6.818, 6.135, 13.374], [-3.74, 9.207, 13.413], [2.964, 8.984, 14.422], [6.453, 1.203, 14.436], [-1.114, 5.118, 14.455], [7.314, 4.348, 14.48], [9.56, 2.054, 14.581], [2.041, 5.874, 14.492], [4.269, 3.533, 14.521], [-0.172, 8.15, 14.582], [3.375, 0.467, 14.608], [5.114, 6.637, 14.644], [1.163, 2.821, 14.737], [-5.509, 9.756, 14.67], [-3.324, 7.404, 14.7], [8.232, 0.742, 15.177], [9.093, 3.842, 15.204], [1.631, 7.679, 15.157], [6.036, 3.021, 15.176], [0.676, 4.636, 15.211], [-0.621, 9.942, 15.25], [-1.515, 6.878, 15.24], [3.793, 5.327, 15.224], [-0.208, 1.551, 15.287], [2.951, 2.279, 15.28], [4.685, 8.448, 15.252], [6.877, 6.107, 15.298], [-3.735, 9.214, 15.339], [1.164, 9.443, 15.86], [7.795, 2.528, 15.863], [0.278, 6.431, 15.863], [4.733, 1.751, 15.89], [-0.67, 3.363, 15.903], [-2.867, 5.619, 15.908], [9.989, 0.254, 15.895], [3.368, 7.135, 15.876], [2.446, 4.08, 15.902], [-1.946, 8.67, 15.93], [1.58, 1.032, 15.945], [5.559, 4.793, 15.894], [6.451, 7.919, 15.951], [8.256, 0.753, 17.152], [5.16, -0.028, 17.206], [-3.724, 9.2, 17.28], [4.71, 8.432, 17.218], [6.034, 3.045, 17.159], [2.926, 2.284, 17.228], [-0.179, 1.531, 17.236], [3.82, 5.346, 17.183], [0.716, 4.58, 17.175], [-2.398, 3.816, 17.178], [1.61, 7.658, 17.133], [-1.5, 6.894, 17.207], [6.922, 6.123, 17.246], [7.809, 2.538, 17.83], [4.71, 1.766, 17.85], [1.591, 1.007, 17.893], [10.018, 0.241, 17.859], [5.588, 4.83, 17.858], [2.485, 4.08, 17.859], [-0.626, 3.324, 17.866], [3.373, 7.141, 17.837], [0.285, 6.378, 17.828], [-2.837, 5.607, 17.87], [1.169, 9.451, 17.821], [-1.936, 8.688, 17.873], [6.475, 7.914, 17.895], [2.93, 8.934, 18.498], [-0.153, 8.164, 18.509], [-3.275, 7.401, 18.545], [5.137, 6.624, 18.531], [6.488, 1.248, 18.504], [3.379, 0.488, 18.541], [-5.518, 9.716, 18.542], [4.256, 3.557, 18.536], [1.149, 2.808, 18.551], [9.578, 2.034, 18.517], [2.047, 5.87, 18.518], [-1.056, 5.113, 18.536], [7.368, 4.322, 18.525], [7.829, 2.54, 19.81], [4.713, 1.764, 19.828], [1.607, 1.007, 19.86], [10.05, 0.237, 19.821], [5.609, 4.831, 19.831], [2.502, 4.06, 19.839], [-0.59, 3.314, 19.84], [3.392, 7.128, 19.812], [0.292, 6.368, 19.811], [-2.812, 5.615, 19.84], [1.172, 9.45, 19.797], [-1.935, 8.688, 19.842], [6.499, 7.915, 19.855], [7.39, 4.331, 20.5], [4.27, 3.548, 20.514], [1.17, 2.795, 20.539], [9.608, 2.033, 20.484], [5.169, 6.625, 20.498], [2.061, 5.849, 20.494], [-1.041, 5.1, 20.517], [2.95, 8.931, 20.462], [-0.156, 8.165, 20.484], [-3.267, 7.404, 20.514], [6.493, 1.251, 20.48], [3.382, 0.486, 20.513], [-5.496, 9.71, 20.506], [8.274, 0.737, 21.094], [5.16, -0.034, 21.141], [-3.72, 9.201, 21.172], [4.714, 8.42, 21.145], [6.057, 3.047, 21.146], [2.937, 2.269, 21.199], [-0.168, 1.517, 21.173], [3.832, 5.348, 21.161], [0.731, 4.584, 21.224], [-2.379, 3.826, 21.161], [1.625, 7.648, 21.115], [-1.487, 6.896, 21.16], [6.94, 6.119, 21.171]]}}, {"contact_face": "(100)", "contact_strains_percent": [4.7, 3.6], "area_angstrom2": 89.7, "formula": "H96Nb57Si99", "electron_barrier_eV": 0.46, "hole_barrier_eV": 0.66, "interface_energy_J_per_m2": 0.91, "rough_electron_barriers_at_the_semiconductors_upper_and_lower_faces_from_the_field_in_its_middle_eV": [0.56, 0.36], "depth_of_the_deepest_atom_whose_bonding_differs_from_the_bulks_angstrom": 3.9, "k_mesh": [4, 2, 1], "largest_force_eV_per_angstrom": 0.097, "relaxation_settled": true, "thickest_mixed_layer_angstrom": 0.3, "contact_atoms": 153, "contact_atoms_over_3.6_angstrom_from_the_semiconductors": 89, "structure_from_the_learned_potential": {"lattice_angstrom": [[0.0, 6.662, 0.0], [-13.463, -3.331, 0.0], [-2.425, 0.585, 35.364]], "species": ["H", "H", "H", "H", "H", "H", "H", "H", "H", "H", "H", "H", "H", "H", "H", "H", "Nb", "Nb", "Nb", "Nb", "Nb", "Nb", "Nb", "Nb", "H", "H", "H", "H", "H", "H", "H", "H", "H", "H", "H", "H", "H", "H", "H", "H", "Nb", "Nb", "Nb", "Nb", "Nb", "Nb", "Nb", "Nb", "Si", "Si", "Si", "Si", "Si", "Si", "Si", "Nb", "Si", "Si", "Si", "Si", "Si", "Si", "Si", "Si", "Si", "Si", "Si", "Si", "Si", "Si", "Si", "Si", "Si", "Si", "Si", "Si", "Si", "Si", "Si", "Si", "Si", "Si", "Si", "Si", "Si", "Si", "Si", "Si", "Si", "Si", "Si", "Si", "Si", "Si", "Si", "Si", "Si", "Si", "Si", "Si", "Si", "Si", "Si", "Si", "Si", "Si", "Si", "Si", "Si", "Si", "Si", "Si", "Si", "Si", "Si", "Si", "Si", "Si", "Si", "Si", "Si", "Si", "Si", "Si", "Si", "Si", "Si", "Si", "Si", "Si", "Si", "Si", "Si", "Si", "Si", "Si", "Si", "Si", "Si", "Si", "Si", "Si", "Si", "Si", "Si", "Si", "Si", "Si", "Nb", "Nb", "Nb", "Nb", "Nb", "Nb", "Nb", "Nb", "H", "H", "H", "H", "H", "H", "H", "H", "H", "H", "H", "H", "H", "H", "H", "H", "Nb", "Nb", "Nb", "Nb", "Nb", "Nb", "Nb", "Nb", "H", "H", "H", "H", "H", "H", "H", "H", "H", "H", "H", "H", "H", "H", "H", "H", "Nb", "Nb", "Nb", "Nb", "Nb", "Nb", "Nb", "Nb", "H", "H", "H", "H", "H", "H", "H", "H", "H", "H", "H", "H", "H", "H", "H", "H", "Nb", "Nb", "Nb", "Nb", "Nb", "Nb", "Nb", "Nb", "H", "H", "H", "H", "H", "H", "H", "H", "H", "H", "H", "H", "H", "H", "H", "H", "Nb", "Nb", "Nb", "Nb", "Nb", "Nb", "Nb", "Nb"], "cartesian_positions_angstrom": [[-0.0, 6.228, -14.647], [0.002, 2.943, -14.663], [-11.716, -2.069, -14.604], [-1.753, 1.261, -14.592], [-10.097, -0.405, -14.579], [-3.374, 2.928, -14.564], [-10.081, 2.922, -14.565], [-11.735, 1.244, -14.59], [-3.39, -0.408, -14.548], [-1.732, 4.574, -14.576], [-8.34, 4.594, -14.499], [-8.348, 1.272, -14.497], [-5.124, 1.263, -14.485], [-5.116, 4.603, -14.483], [-6.745, 2.947, -14.452], [-6.736, -0.384, -14.451], [-0.003, 1.298, -13.634], [-0.001, 4.542, -13.536], [-10.039, -2.044, -13.5], [-3.426, 1.288, -13.487], [-10.054, 1.232, -13.492], [-3.411, 4.564, -13.478], [-6.737, 4.619, -13.339], [-6.736, 1.288, -13.339], [-0.003, 6.269, -12.7], [-11.791, -1.946, -12.608], [-1.678, 1.384, -12.594], [-11.774, 1.122, -12.546], [-1.69, 4.449, -12.534], [-3.545, -0.411, -12.508], [-9.915, 2.919, -12.516], [-0.002, 2.881, -12.458], [-10.089, -0.408, -12.369], [-3.372, 2.923, -12.354], [-5.037, 4.604, -12.312], [-8.442, 1.275, -12.316], [-5.053, 1.304, -12.304], [-8.426, -2.028, -12.308], [-6.74, -0.383, -12.261], [-6.73, 2.949, -12.26], [-11.738, 2.944, -11.745], [-1.723, -0.391, -11.735], [-11.824, -0.466, -11.244], [-1.635, 2.869, -11.229], [-4.993, -0.379, -11.116], [-8.478, 2.953, -11.111], [-8.458, -0.353, -11.074], [-5.012, 2.976, -11.07], [-13.457, -2.393, -10.299], [-3.231, 1.212, -10.255], [-10.232, -2.112, -10.254], [-10.373, 1.385, -10.228], [-3.102, 4.715, -10.225], [-6.74, 1.3, -10.132], [-6.728, 4.635, -10.129], [-13.438, 1.583, -9.976], [-1.829, 3.252, -8.472], [-11.627, -0.079, -8.467], [-7.889, -0.109, -8.386], [-5.572, 3.221, -8.386], [-9.423, 3.254, -8.352], [-4.028, -0.073, -8.341], [0.004, 0.09, -8.05], [-3.734, 4.373, -7.489], [-9.722, 1.044, -7.486], [-7.55, 4.373, -7.469], [-5.908, 1.041, -7.467], [-2.023, 1.092, -7.455], [-11.431, -2.243, -7.457], [0.0, 4.395, -7.429], [-7.693, 4.442, -5.104], [-3.846, 4.442, -5.104], [-5.77, 1.11, -5.104], [0.0, 4.442, -5.104], [-1.923, 1.11, -5.104], [-9.616, 1.11, -5.104], [-11.539, -2.221, -5.104], [-5.77, -1.11, -4.318], [-1.923, 5.552, -4.318], [-3.846, 2.221, -4.318], [-11.539, 2.221, -4.318], [0.0, 2.221, -4.318], [-7.693, 2.221, -4.318], [-9.616, -1.11, -4.318], [-5.77, -1.11, -1.963], [-1.923, 5.552, -1.963], [-3.846, 2.221, -1.963], [-11.539, 2.221, -1.963], [0.0, 2.221, -1.963], [-7.693, 2.221, -1.963], [-9.616, -1.11, -1.963], [-3.846, 0.0, -1.178], [0.0, 6.662, -1.178], [-1.923, 3.331, -1.178], [-9.616, 3.331, -1.178], [-11.539, 0.0, -1.178], [-5.77, 3.331, -1.178], [-7.693, 0.0, -1.178], [-3.846, 0.0, 1.178], [0.0, 6.662, 1.178], [-1.923, 3.331, 1.178], [-9.616, 3.331, 1.178], [-11.539, 0.0, 1.178], [-5.77, 3.331, 1.178], [-7.693, 0.0, 1.178], [-1.923, 1.11, 1.963], [-11.539, -2.221, 1.963], [0.0, 4.442, 1.963], [-7.693, 4.442, 1.963], [-9.616, 1.11, 1.963], [-3.846, 4.442, 1.963], [-5.77, 1.11, 1.963], [-1.923, 1.11, 4.318], [-11.539, -2.221, 4.318], [0.0, 4.442, 4.318], [-7.693, 4.442, 4.318], [-9.616, 1.11, 4.318], [-3.846, 4.442, 4.318], [-5.77, 1.11, 4.318], [0.0, 2.221, 5.104], [-9.616, -1.11, 5.104], [-11.539, 2.221, 5.104], [-5.77, -1.11, 5.104], [-7.693, 2.221, 5.104], [-1.923, 5.552, 5.104], [-3.846, 2.221, 5.104], [-3.752, 2.276, 7.455], [-7.8, 2.278, 7.457], [-9.522, -1.039, 7.47], [-2.031, 5.625, 7.469], [-5.777, -1.017, 7.468], [-13.336, -1.046, 7.469], [-11.681, 2.285, 7.47], [-5.777, 3.318, 8.12], [-9.803, 3.388, 8.371], [-1.753, 3.389, 8.373], [-0.189, 0.079, 8.392], [-11.365, 0.079, 8.394], [-7.636, 0.095, 8.409], [-3.918, 0.094, 8.408], [-12.49, -1.504, 10.085], [-12.515, 1.828, 10.088], [-9.053, -1.538, 10.192], [-2.495, 5.126, 10.192], [-5.78, 4.907, 10.199], [-2.498, 1.861, 10.191], [-9.049, 1.866, 10.196], [-5.777, 2.063, 10.187], [-7.407, 0.156, 11.073], [-4.146, 0.155, 11.07], [-0.731, 0.162, 11.077], [-10.815, 0.163, 11.082], [-0.76, 3.496, 11.102], [-10.787, 3.497, 11.106], [-4.061, 3.505, 11.522], [-7.491, 3.506, 11.532], [-12.514, 0.163, 12.271], [-12.499, 3.495, 12.272], [-2.43, 0.158, 12.288], [-9.126, 0.161, 12.301], [-0.727, 5.167, 12.297], [-10.828, 1.82, 12.304], [-10.822, -1.494, 12.305], [-0.721, 1.82, 12.298], [-5.78, 0.166, 12.361], [-2.278, 3.494, 12.419], [-9.276, 3.497, 12.436], [-4.112, 1.714, 12.429], [-7.456, 1.714, 12.438], [-4.109, 5.277, 12.44], [-7.458, -1.381, 12.449], [-5.777, 3.497, 12.557], [-12.507, 1.826, 13.339], [-12.505, -1.504, 13.34], [-2.385, 1.8, 13.391], [-9.172, 1.802, 13.41], [-2.386, 5.181, 13.398], [-9.171, -1.477, 13.419], [-5.782, 1.8, 13.493], [-5.783, 5.194, 13.494], [-12.501, 3.492, 14.43], [-12.511, 0.161, 14.43], [-10.86, 1.837, 14.452], [-0.698, 1.833, 14.432], [-0.698, 5.155, 14.434], [-10.86, -1.505, 14.455], [-4.056, 1.824, 14.49], [-7.501, 1.828, 14.51], [-2.405, 3.488, 14.47], [-9.16, 3.491, 14.494], [-4.059, 5.168, 14.494], [-7.5, -1.491, 14.514], [-2.418, 0.161, 14.483], [-9.146, 0.164, 14.507], [-5.792, 3.495, 14.546], [-5.791, 0.164, 14.564], [-7.482, 3.5, 15.546], [-10.839, 3.498, 15.507], [-0.718, 0.165, 15.485], [-4.09, 0.167, 15.542], [-7.484, 0.171, 15.565], [-10.845, 0.168, 15.508], [-0.725, 3.494, 15.481], [-4.092, 3.496, 15.521], [-5.783, 3.503, 16.599], [-9.173, 3.507, 16.604], [-12.518, 3.503, 16.562], [-2.391, 0.168, 16.56], [-5.784, 0.174, 16.612], [-9.176, 0.176, 16.608], [-12.52, 0.17, 16.561], [-2.395, 3.497, 16.554], [-7.483, 1.84, 16.634], [-10.824, 1.834, 16.592], [-0.729, 5.159, 16.561], [-4.117, 5.155, 16.604], [-7.482, -1.502, 16.633], [-10.824, -1.499, 16.592], [-0.728, 1.83, 16.563], [-4.118, 1.836, 16.606], [-9.161, -1.487, 17.677], [-12.512, -1.493, 17.628], [-2.417, 1.832, 17.618], [-5.8, 1.841, 17.669], [-9.162, 1.844, 17.678], [-12.512, 1.838, 17.626], [-2.417, 5.166, 17.616], [-5.8, 5.17, 17.665], [-7.479, -1.481, 18.741], [-10.847, -1.485, 18.72], [-0.733, 1.832, 18.658], [-4.1, 1.832, 18.675], [-7.48, 1.846, 18.741], [-10.848, 1.849, 18.721], [-0.736, 5.175, 18.658], [-4.096, 5.175, 18.675], [-9.157, 3.509, 18.745], [-12.488, 3.503, 18.702], [-2.428, 0.164, 18.685], [-5.833, 0.173, 18.734], [-9.154, 0.178, 18.745], [-12.483, 0.172, 18.697], [-2.428, 3.501, 18.674], [-5.836, 3.505, 18.731], [-10.82, 0.185, 19.793], [-0.722, 3.509, 19.714], [-4.132, 3.508, 19.729], [-7.504, 3.516, 19.81], [-10.827, 3.516, 19.796], [-0.729, 0.17, 19.734], [-4.129, 0.169, 19.748], [-7.497, 0.185, 19.816]]}, "structure_relaxed_in_r2scan": {"lattice_angstrom": [[0.0, 6.662, 0.0], [-13.463, -3.331, 0.0], [-2.415, 0.473, 35.614]], "species": ["H", "H", "H", "H", "H", "H", "H", "H", "H", "H", "H", "H", "H", "H", "H", "H", "Nb", "Nb", "Nb", "Nb", "Nb", "Nb", "Nb", "Nb", "H", "H", "H", "H", "H", "H", "H", "H", "H", "H", "H", "H", "H", "H", "H", "H", "Nb", "Nb", "Nb", "Nb", "Nb", "Nb", "Nb", "Nb", "Si", "Si", "Si", "Si", "Si", "Si", "Si", "Nb", "Si", "Si", "Si", "Si", "Si", "Si", "Si", "Si", "Si", "Si", "Si", "Si", "Si", "Si", "Si", "Si", "Si", "Si", "Si", "Si", "Si", "Si", "Si", "Si", "Si", "Si", "Si", "Si", "Si", "Si", "Si", "Si", "Si", "Si", "Si", "Si", "Si", "Si", "Si", "Si", "Si", "Si", "Si", "Si", "Si", "Si", "Si", "Si", "Si", "Si", "Si", "Si", "Si", "Si", "Si", "Si", "Si", "Si", "Si", "Si", "Si", "Si", "Si", "Si", "Si", "Si", "Si", "Si", "Si", "Si", "Si", "Si", "Si", "Si", "Si", "Si", "Si", "Si", "Si", "Si", "Si", "Si", "Si", "Si", "Si", "Si", "Si", "Si", "Si", "Si", "Si", "Si", "Nb", "Nb", "Nb", "Nb", "Nb", "Nb", "Nb", "Nb", "H", "H", "H", "H", "H", "H", "H", "H", "H", "H", "H", "H", "H", "H", "H", "H", "Nb", "Nb", "Nb", "Nb", "Nb", "Nb", "Nb", "Nb", "H", "H", "H", "H", "H", "H", "H", "H", "H", "H", "H", "H", "H", "H", "H", "H", "Nb", "Nb", "Nb", "Nb", "Nb", "Nb", "Nb", "Nb", "H", "H", "H", "H", "H", "H", "H", "H", "H", "H", "H", "H", "H", "H", "H", "H", "Nb", "Nb", "Nb", "Nb", "Nb", "Nb", "Nb", "Nb", "H", "H", "H", "H", "H", "H", "H", "H", "H", "H", "H", "H", "H", "H", "H", "H", "Nb", "Nb", "Nb", "Nb", "Nb", "Nb", "Nb", "Nb"], "cartesian_positions_angstrom": [[0.008, 6.264, -14.718], [0.003, 2.971, -14.705], [-11.701, -2.017, -14.658], [-1.758, 1.318, -14.66], [-10.1, -0.374, -14.604], [-3.361, 2.957, -14.614], [-10.04, 2.958, -14.603], [-11.718, 1.275, -14.646], [-3.425, -0.371, -14.611], [-1.737, 4.603, -14.649], [-8.356, 4.626, -14.55], [-8.355, 1.31, -14.547], [-5.115, 1.293, -14.554], [-5.112, 4.641, -14.551], [-6.728, 2.971, -14.51], [-6.743, -0.359, -14.512], [0.003, 1.345, -13.642], [0.003, 4.569, -13.579], [-10.038, -1.994, -13.482], [-3.432, 1.339, -13.495], [-10.051, 1.251, -13.488], [-3.41, 4.581, -13.502], [-6.738, 4.641, -13.388], [-6.725, 1.309, -13.387], [0.007, 6.298, -12.753], [-11.801, -1.894, -12.588], [-1.664, 1.442, -12.601], [-11.786, 1.126, -12.56], [-1.678, 4.457, -12.571], [-3.558, -0.376, -12.551], [-9.91, 2.955, -12.542], [-0.001, 2.943, -12.468], [-10.073, -0.366, -12.384], [-3.391, 2.966, -12.39], [-5.037, 4.629, -12.359], [-8.421, 1.302, -12.352], [-5.059, 1.336, -12.348], [-8.403, -1.996, -12.345], [-6.716, -0.357, -12.32], [-6.745, 2.974, -12.318], [-11.776, 2.97, -11.782], [-1.686, -0.356, -11.804], [-11.823, -0.43, -11.2], [-1.647, 2.891, -11.204], [-4.974, -0.352, -11.156], [-8.491, 2.983, -11.146], [-8.408, -0.323, -11.135], [-5.053, 3.008, -11.138], [-13.468, -2.359, -10.307], [-3.247, 1.239, -10.321], [-10.223, -2.089, -10.323], [-10.347, 1.41, -10.302], [-3.092, 4.766, -10.296], [-6.723, 1.318, -10.198], [-6.733, 4.65, -10.198], [-13.502, 1.629, -10.007], [-1.873, 3.299, -8.481], [-11.586, -0.04, -8.484], [-7.865, -0.075, -8.392], [-5.593, 3.256, -8.392], [-9.426, 3.281, -8.363], [-4.02, -0.042, -8.35], [-0.006, 0.125, -8.074], [-3.756, 4.416, -7.477], [-9.702, 1.084, -7.48], [-7.559, 4.408, -7.468], [-5.896, 1.076, -7.469], [-2.023, 1.136, -7.442], [-11.434, -2.207, -7.454], [0.012, 4.408, -7.449], [-7.693, 4.442, -5.104], [-3.846, 4.442, -5.104], [-5.77, 1.11, -5.104], [0.0, 4.442, -5.104], [-1.923, 1.11, -5.104], [-9.616, 1.11, -5.104], [-11.539, -2.221, -5.104], [-5.77, -1.11, -4.318], [-1.923, 5.552, -4.318], [-3.846, 2.221, -4.318], [-11.539, 2.221, -4.318], [0.0, 2.221, -4.318], [-7.693, 2.221, -4.318], [-9.616, -1.11, -4.318], [-5.77, -1.11, -1.963], [-1.923, 5.552, -1.963], [-3.846, 2.221, -1.963], [-11.539, 2.221, -1.963], [0.0, 2.221, -1.963], [-7.693, 2.221, -1.963], [-9.616, -1.11, -1.963], [-3.846, 0.0, -1.178], [0.0, 6.662, -1.178], [-1.923, 3.331, -1.178], [-9.616, 3.331, -1.178], [-11.539, 0.0, -1.178], [-5.77, 3.331, -1.178], [-7.693, 0.0, -1.178], [-3.846, 0.0, 1.178], [0.0, 6.662, 1.178], [-1.923, 3.331, 1.178], [-9.616, 3.331, 1.178], [-11.539, 0.0, 1.178], [-5.77, 3.331, 1.178], [-7.693, 0.0, 1.178], [-1.923, 1.11, 1.963], [-11.539, -2.221, 1.963], [0.0, 4.442, 1.963], [-7.693, 4.442, 1.963], [-9.616, 1.11, 1.963], [-3.846, 4.442, 1.963], [-5.77, 1.11, 1.963], [-1.923, 1.11, 4.318], [-11.539, -2.221, 4.318], [0.0, 4.442, 4.318], [-7.693, 4.442, 4.318], [-9.616, 1.11, 4.318], [-3.846, 4.442, 4.318], [-5.77, 1.11, 4.318], [0.0, 2.221, 5.104], [-9.616, -1.11, 5.104], [-11.539, 2.221, 5.104], [-5.77, -1.11, 5.104], [-7.693, 2.221, 5.104], [-1.923, 5.552, 5.104], [-3.846, 2.221, 5.104], [-3.745, 2.305, 7.489], [-7.794, 2.302, 7.489], [-9.532, -1.04, 7.45], [-2.018, 5.622, 7.45], [-5.775, -1.023, 7.45], [-13.326, -1.052, 7.448], [-11.684, 2.278, 7.447], [-5.77, 3.373, 8.268], [-9.83, 3.397, 8.329], [-1.712, 3.401, 8.331], [-0.184, 0.075, 8.363], [-11.363, 0.077, 8.364], [-7.627, 0.094, 8.41], [-3.925, 0.094, 8.411], [-12.513, -1.557, 10.094], [-12.508, 1.773, 10.094], [-9.119, -1.568, 10.165], [-2.442, 5.095, 10.167], [-5.777, 5.039, 10.19], [-2.462, 1.747, 10.161], [-9.098, 1.743, 10.157], [-5.777, 1.705, 10.177], [-7.464, 0.063, 11.116], [-4.095, 0.063, 11.118], [-0.685, 0.093, 11.086], [-10.873, 0.092, 11.086], [-0.801, 3.428, 11.078], [-10.758, 3.427, 11.077], [-4.125, 3.404, 11.284], [-7.436, 3.406, 11.272], [-12.556, 0.089, 12.265], [-12.464, 3.421, 12.264], [-2.374, 0.076, 12.292], [-9.185, 0.077, 12.291], [-0.73, 5.089, 12.284], [-10.84, 1.754, 12.28], [-10.831, -1.578, 12.282], [-0.718, 1.754, 12.283], [-5.782, 0.059, 12.329], [-2.388, 3.416, 12.334], [-9.168, 3.417, 12.33], [-4.1, 1.695, 12.369], [-7.46, 1.696, 12.363], [-4.105, 5.102, 12.366], [-7.46, -1.563, 12.359], [-5.782, 3.4, 12.411], [-12.508, 1.753, 13.322], [-12.51, -1.578, 13.324], [-2.395, 1.737, 13.339], [-9.166, 1.74, 13.334], [-2.395, 5.083, 13.35], [-9.168, -1.58, 13.345], [-5.782, 1.716, 13.4], [-5.785, 5.076, 13.402], [-12.512, 3.421, 14.431], [-12.502, 0.09, 14.432], [-10.844, 1.766, 14.435], [-0.712, 1.767, 14.435], [-0.712, 5.09, 14.436], [-10.846, -1.572, 14.437], [-4.072, 1.751, 14.47], [-7.492, 1.751, 14.47], [-2.392, 3.411, 14.467], [-9.17, 3.413, 14.461], [-4.075, 5.089, 14.474], [-7.493, -1.571, 14.474], [-2.414, 0.086, 14.453], [-9.148, 0.086, 14.45], [-5.786, 3.399, 14.502], [-5.787, 0.07, 14.49], [-7.489, 3.422, 15.542], [-10.85, 3.43, 15.523], [-0.72, 0.099, 15.519], [-4.093, 0.094, 15.547], [-7.48, 0.092, 15.548], [-10.831, 0.097, 15.518], [-0.702, 3.43, 15.529], [-4.083, 3.422, 15.551], [-5.787, 3.437, 16.648], [-9.17, 3.442, 16.646], [-12.517, 3.439, 16.631], [-2.399, 0.107, 16.628], [-5.784, 0.105, 16.654], [-9.163, 0.11, 16.649], [-12.499, 0.105, 16.634], [-2.39, 3.433, 16.631], [-7.485, 1.766, 16.652], [-10.822, 1.766, 16.632], [-0.713, 5.099, 16.625], [-4.108, 5.092, 16.645], [-7.481, -1.57, 16.654], [-10.82, -1.56, 16.635], [-0.714, 1.766, 16.628], [-4.108, 1.762, 16.648], [-9.155, -1.552, 17.759], [-12.492, -1.563, 17.738], [-2.408, 1.761, 17.733], [-5.804, 1.772, 17.751], [-9.156, 1.78, 17.757], [-12.492, 1.777, 17.733], [-2.407, 5.108, 17.726], [-5.802, 5.106, 17.748], [-7.48, -1.558, 18.864], [-10.821, -1.551, 18.863], [-0.711, 1.76, 18.81], [-4.109, 1.758, 18.813], [-7.485, 1.777, 18.864], [-10.826, 1.773, 18.861], [-0.718, 5.114, 18.809], [-4.101, 5.118, 18.813], [-9.135, 3.443, 18.856], [-12.455, 3.438, 18.838], [-2.414, 0.1, 18.828], [-5.838, 0.109, 18.846], [-9.168, 0.114, 18.855], [-12.464, 0.109, 18.828], [-2.411, 3.441, 18.798], [-5.83, 3.439, 18.836], [-10.808, 0.111, 19.982], [-0.698, 3.44, 19.893], [-4.125, 3.439, 19.888], [-7.492, 3.438, 19.981], [-10.78, 3.44, 19.97], [-0.67, 0.103, 19.934], [-4.152, 0.103, 19.94], [-7.52, 0.11, 19.965]]}}], "notes_on_the_results": {"notes": ["the search could add or remove atoms at the chemical potentials given, as if from a reservoir, and the interface energy includes what that gained; had the two crystals been their only source, with pure elements left over, the same cells would give 1.31 J/m², or less if those elements reacted in turn"]}, "run_times": ["structure search with the learned potential PET-MAD, 7 runs (110 to 350 atoms): 527 to 2,630 s each on 16 vCPUs (AMD EPYC, Intel Xeon).", "r²SCAN relaxation in our DFT code, 3 runs (110 to 252 atoms): 61 to 352 s each on 16 vCPUs (AMD EPYC).", "r²SCAN single point in our DFT code (197 atoms): 627 s on 16 vCPUs (AMD EPYC).", "r²SCAN single point in our DFT code, 2 runs (110 to 252 atoms): 62 to 277 s each on 16 vCPUs (AMD EPYC, Intel Xeon).", "r²SCAN relaxation in our DFT code (350 atoms): 367 s on 60 vCPUs (AMD EPYC).", "r²SCAN single point in our DFT code (350 atoms): 289 s on 60 vCPUs (Intel Xeon)."]}